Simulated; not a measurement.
{"formula": "TiRh", "space_group": "P4/mmm", "property": "the elastic constants, and the bulk, shear and Young's moduli, in a hybrid", "method": {"name": "small strains in a hybrid, starting from the crystal as relaxed in r²SCANh", "program": "dft", "run_in": "r²SCANh", "in_general": "The crystal is strained slightly along each independent direction, in the hybrid that relaxed it and its own magnetic order. Each cell's atoms are relaxed on a coarse k-mesh, and r²SCAN's change of stress on a fine one corrects for that, except in a magnetic or correlated insulator, or where a strain nearly closes r²SCAN's gap. The moduli are Hill's means at 0 K. The DFT code relaxes the crystal and each strained cell's atoms, and gives the stresses. Our own scripts combine them and fit the constants.", "caveats": ["Those differ slightly, which adds to the error of any difference between the runs, and can by itself fail a check."]}, "caution": "Some of these results are doubtful; see the notes after them.", "values": {"bulk_modulus_in_GPa": 191, "shear_modulus_in_GPa": 78, "Young's_modulus_in_GPa": 206}, "structure": {"cell": {"a": 2.945, "c": 6.818}, "sites": [["Ti", "1a", 0, 0, 0], ["Ti", "1b", 0, 0, 0.5], ["Rh", "2h", 0.5, 0.5, 0.2709]], "relaxed_in": "r²SCANh", "starting_structure": "a calculated one from the Materials Project"}, "notes_on_the_results": {"notes": ["The DFT code strained the relaxed crystal in r²SCANh. Its largest moment is 0.81 μB. Its stresses are corrected for a coarse k-mesh by runs of r²SCAN. r²SCAN has next to no gap there, so that correction is rough. With unscreened exchange a metal's shear constants may be further off. HSE06 is poor for d metals. In a magnetic alloy or element, r²SCANh has several states of the d orbitals, and one of lower symmetry may lie below this one. In our tests in HSE06 one did in four of eight such metals, by 0.04 to 0.21 eV per atom.", "Elastic constants in GPa (atoms relaxed under strains of about 2%, x along a and y in the plane of a and b): C₁₁ = 355, C₁₂ = 80.3, C₁₃ = 136, C₃₃ = 307, C₄₄ = 66.9, C₆₆ = 55.2.", "A polycrystal, by Hill's mean: bulk modulus 191 GPa, shear modulus 78.2 GPa, Young's modulus 206 GPa, Poisson's ratio 0.32.", "With 1,014 k-points on the coarse mesh in place of 432, the bulk and shear moduli are 191 and 78.4 GPa, and single strains' stiffnesses move by up to 2%.", "Held at the hybrid's lattice and not its own, and with its atoms relaxed, r²SCAN gives a bulk modulus of 189 GPa and a shear modulus of 62.9 GPa."], "on_the_method": {"caveats": ["The DFT code strained the relaxed crystal in r²SCANh. Its largest moment is 0.81 μB. Its stresses are corrected for a coarse k-mesh by runs of r²SCAN.", "With 1,014 k-points on the coarse mesh in place of 432, the bulk and shear moduli are 191 and 78.4 GPa, and single strains' stiffnesses move by up to 2%.", "r²SCAN has next to no gap there, so that correction is rough. With unscreened exchange a metal's shear constants may be further off. HSE06 is poor for d metals. In a magnetic alloy or element, r²SCANh has several states of the d orbitals, and one of lower symmetry may lie below this one. In our tests in HSE06 one did in four of eight such metals, by 0.04 to 0.21 eV per atom."]}}, "run_times": {"this_calculation": ["r²SCAN relaxation in a fixed cell for the elastic constants, 10 runs (4 atoms, 6,875 k-points, spin-polarised): from 57 s (4 steps) to 8.1 min (5 steps) on 16 vCPUs, summing to 37 min.", "r²SCANh relaxation in a fixed cell for the elastic constants, 5 runs (4 atoms, 432 k-points, spin-polarised): from 3.9 min (4 steps) to 12 min (5 steps) on 16 vCPUs, summing to 36 min.", "r²SCAN single point for the elastic constants, 18 runs (4 atoms, spin-polarised): from 5 s (432 k-points) to 14 s (1,014 k-points) on 4 vCPUs (AMD EPYC), summing to 2.6 min.", "r²SCAN single point for the elastic constants, 5 runs (4 atoms, 6,875 k-points, spin-polarised): 33 to 78 s each on 16 vCPUs, summing to 4.1 min.", "r²SCANh single point for the elastic constants, 4 runs (4 atoms, 1,014 k-points, spin-polarised): 3.1 to 9.0 min each on 16 vCPUs, summing to 21 min.", "Together these used 26 vCPU-hours."]}}